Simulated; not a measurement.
{"step": "Ru(cymene)(chd)* → Ru(cyclo[CH2CHCHCHCHCH])(cymene)* + H*", "covered_by": "O*, 10 in the cell, or 5.9 a nm²", "abbreviations": {"cymene": "p-cymene, C10H14", "chd": "1,3-cyclohexadiene, C6H8"}, "face": "Ru(10-15)", "about": "Part of a network of reactions for the thermal atomic layer deposition of Ru on itself. The slab was cut from the crystal at rev-vdW-DF2's lattice (a = 2.711, c = 4.276 Å), and is 7.2 Å thick, with its lowest 50% of atoms held. It has narrow (0001) terraces, between steps of both close-packed sorts. In rev-vdW-DF2's tests of this slab with Cl, CO and an adatom, a finer k-mesh than the energies' moved an energy of adsorption by up to 0.01 eV (0.6%), a wider cell (where the site was the same) by 0.01 eV (0.6%), and more held layers by 0.13 eV (7.0%), where the percentages are of those energies' mean size.", "method": "Plane-wave PAW DFT in our DFT code. rev-vdW-DF2 made the structures and vibrations, from starts that learned potentials proposed, and r²SCAN+rVV10, optB88-vdW and RPBE are single points on those structures. optB88-vdW is close kin to rev-vdW-DF2, so their agreement shows little. RPBE has no dispersion, so it binds large fragments too weakly, to the slab and to each other. A star marks what is adsorbed. Energies are electronic, with no zero-point energy unless they say so. PET-MAD ran with D3 dispersion. The slab is Ru100, with its lowest 50 atoms held, in a cell of 1.69 nm² by 25 Å, with a dipole correction. Its k-mesh is 2×2 shifted for structures and 2×2 shifted for energies, which are extrapolated from a Gaussian smearing of 0.2 eV. Each energy had a search for lower electronic states. rev-vdW-DF2's also tested for a magnet, and the other methods have spin only where it found one. In a bond or a structure the slab's atoms are marked (s) and the layer's (l), and z is from the slab's highest atom under the layer alone. Atoms count as bonded within 1.22 times the sum of their covalent radii plus 0.1 Å, and hollows of different stacking aren't told apart. Wavenumbers are with the slab held still, so by the reduced mass the stretch of a bond to one of its atoms is too low, by up to about half where that atom is much the lighter. The layer is held still too, so the stretch of a heavy atom's bond to one of its light atoms can be several times too low. The layer's copies are spectators, and whatever the equation names is added to them. Every structure has that same count, which stay whole on the slab but are arranged anew, and its energy is taken against the layer alone, as its own search arranged it, which needn't be the lowest way. What is added can squeeze the spectators into the rest of a small cell, which can cost more than on a wide face at this coverage. Only a metal atom that is added, bare or in a complex, may bond to spectators, and not if one of its ligands is their like. Any other bond to one counts as another species, and so as another step. Whether such a layer would form, or last at a process's temperature, isn't tested here. Each reactant and product is at its lowest found, in a cell of its own with the whole layer. But Ru(cymene)(chd)* was sought by landing the free molecule, so a lower form may lie behind a barrier. A path may pass through such a form, and the values still count from the given one.", "the_layer_alone_in_rev-vdW-DF2": {"copies_by_their_bonds": {"O to 3 Ru": 8, "O to 2 Ru": 2}}, "search": "The learned potential PET-MAD began 18 scans and 40 guesses with the bonds half made, tried tops in 64 further arrangements of the spectators, and refined the lowest. Another search began from a low pose of Ru(cymene)(chd)* that DFT had relaxed, and DFT also tried pulling that apart. DFT tried only the lowest few paths, and a lower one may exist. Moves between sites, of the spectators too, are taken to be faster than the step.", "known_errors": ["Against 15 barriers of small molecules on Ru, Rh, Ir and NiAl, derived from measurements (three are those of functionals that match molecular beams, one of them RPBE), the mean absolute error was 0.41 eV (46% of the mean size) in rev-vdW-DF2, 0.50 (55%) in r²SCAN+rVV10, 0.35 (39%) in optB88-vdW and 0.16 (18%) in RPBE. On average rev-vdW-DF2 put the 7 from the gas 0.56 eV (77%) too low, the 5 splittings on the surface 0.29 eV (31%) too low and the 3 recombinations 0.28 eV (22%) too high. In rev-vdW-DF2, 29 differences between them of over 0.2 eV (0.87 on average) were 58% off, and 86% had the right sign. So rev-vdW-DF2 missed our pass mark (0.2 eV and 25%, with differences under 50% off and 85% right in sign). RPBE met it. Trends between faces are barely tested. No measured case had a halogen, a precursor or a large ligand, or was on Mo or a silicide.", "In all 26 whole reactions that were checked against tabulated enthalpies (of metal halides, carbonyls and RuO₄), all four methods put the way from the gaseous precursor to the film too far uphill, by a mean 1.6 to 1.9 eV a molecule (47% to 57% of the mean size). Their spread doesn't show this error, and how it's shared among the steps is unknown.", "That check is of clean faces. Among spectators only two values were checked, water's binding among O on Ru and CO's barrier to burning among O on Rh (with 0.44 of a layer, against the measured 0.5), and the mean absolute error was 0.18 eV (20% of the mean size) in rev-vdW-DF2, 0.33 (37%) in r²SCAN+rVV10, 0.18 (21%) in optB88-vdW and 0.27 (30%) in RPBE. These are too few for a pass.", "A lower arrangement may exist. A fragment that is no step's reactant has seldom had such a start.", "Of 161 random states and tops on covered faces, a search twice as long from another seed found one lower by over 0.1 eV for 29 (18%), by 1.12 eV at most, and only a higher one for 25. It found one for 1 of the 2 that had none.", "In 14 random cases with no spin in the narrower cells, VASP's r²SCAN+rVV10 gave the saddles' heights over their two ends within 0.008 eV of this program's on average (1.0% of their mean size), and 0.04 eV at worst."], "outcome": "The top is a saddle that was converged on DFT's forces, with a negative curvature along its mode. DFT relaxations from its two sides gave the structures before and after it. Those could stop at 0.05 eV/Å, so either may be a shelf and no true minimum.", "top_above_the_reactants_eV": {"covered": {"rev-vdW-DF2": 0.66, "r²SCAN+rVV10": 0.81, "optB88-vdW": 0.62, "RPBE": 0.47, "range": "0.34 eV, 53% of their mean size (0.19 eV without RPBE)"}, "clean": {"rev-vdW-DF2": 0.08, "r²SCAN+rVV10": 0.05, "optB88-vdW": 0.15, "RPBE": 0.2}}, "top_above_the_free_molecule_eV": {"covered": {"rev-vdW-DF2": -2.56, "r²SCAN+rVV10": -2.95, "optB88-vdW": -2.6, "RPBE": 1.3, "range": "4.25 eV, 181% of their mean size (0.39 eV without RPBE)", "signs": "differ, but only by RPBE's"}, "clean": {"rev-vdW-DF2": -5.59, "r²SCAN+rVV10": -6.35, "optB88-vdW": -5.35, "RPBE": -1.85}}, "rise_of_the_top_from_the_clean_face_eV": {"rev-vdW-DF2": 3.03, "r²SCAN+rVV10": 3.4, "optB88-vdW": 2.76, "RPBE": 3.15, "range": "0.64 eV, 21% of their mean size (0.64 eV without RPBE)", "signs": "agree"}, "entrance": "PET-MAD pressed the molecule through the layer onto the slab and lifted it off in several ways, and DFT relaxed only the highest point of the lowest one or two, with the height of its centre held and springs that keep its bonds from stretching far, which can raise it. A point whose layer then moved by over 0.8 Å is passed over, so the easiest way in may be lower. It lay 3.0 Å from the slab, and at -0.90 eV against the free molecule in rev-vdW-DF2. So no clear barrier over the gas was seen, but the potential may hide one further in.", "rates": {"about": "By transition-state theory, at kT/h over the highest in free energy of the top and the two sides, with no tunnelling, diffusion or count of equivalent paths. Where two fragments meet, a constant is per site, and is to be multiplied by both coverages. The adsorbate's atoms vibrate harmonically on a rigid slab, with imaginary modes and those under 50 cm⁻¹ raised to that, which understates the entropy of what is loosely bound. They leave out the layer's own vibrations and the entropy of its arrangements. The products apart have no energy here, so no rise to them is counted.", "°C": [200, 300, 400], "forward": {"rev-vdW-DF2_zero_point_change_to_the_top_eV": -0.12, "rev-vdW-DF2_prefactor_over_the_top_at_300_°C_per_s": "1.9e+13", "log10_rate_constant_per_s": {"rev-vdW-DF2": [7.5, 8.6, 9.4], "r²SCAN+rVV10": [5.9, 7.3, 8.2], "optB88-vdW": [7.9, 8.9, 9.6], "RPBE": [9.5, 10.3, 10.8], "range": [3.6, 3.0, 2.6], "range_without_RPBE": [2.0, 1.6, 1.4]}}, "from_the_gas": {"about": "Of an ideal gas that is trapped at every collision, and then either leaves or takes this step, on 15 sites a nm². It assumes a free way to where the path begins, which may be a ready hole in the layer, so the real chance may be orders of magnitude lower.", "collisions_per_site_and_s_at_10_Pa": [4500.0, 4100.0, 3800.0], "log10_chance_per_collision_if_the_way_in_is_free": {"rev-vdW-DF2": [0.0, 0.0, 0.0], "r²SCAN+rVV10": [0.0, 0.0, 0.0], "optB88-vdW": [0.0, 0.0, 0.0], "RPBE": [-19.3, -17.1, -15.5], "range": [19.3, 17.1, 15.5], "range_without_RPBE": [0.0, 0.0, 0.0]}}}, "in_rev-vdW-DF2": {"apart": {"Ru(cymene)(chd)*": "Ru to 5 Ru; C to 1 Ru (×8); C to 2 Ru"}, "along_the_path": {"before": {"eV_against_the_top_on_the_structures_mesh": -0.06, "parting_C32–H34_Å": 1.22, "bonded": "Ru to 5 Ru; C to 1 Ru (×7); H to 1 Ru"}, "top": {"eV_against_the_top_on_the_structures_mesh": 0.0, "parting_C32–H34_Å": 1.47, "bonded": "Ru to 5 Ru; C to 1 Ru (×7); H to 1 Ru"}, "after": {"eV_against_the_top_on_the_structures_mesh": -0.33, "parting_C32–H34_Å": 2.29, "bonded": "Ru to 5 Ru; C to 1 Ru (×7); H to 3 Ru"}}, "at_the_top": {"bonds_to_the_slab_Å": {"Ru1–Ru(s)": [2.61, 2.66, 2.66, 2.72, 2.86], "C6–Ru(s)": [2.41], "C7–Ru(s)": [2.13], "C9–Ru(s)": [2.45], "C11–Ru(s)": [2.16], "C22–Ru(s)": [2.26], "C30–Ru(s)": [2.15], "C32–Ru(s)": [2.25], "H34–Ru(s)": [1.73]}, "own_bonds_Å": {"C2–C6": 1.5, "C6–C7": 1.43, "C7–C9": 1.43, "C9–C11": 1.44, "C11–C12": 1.52, "C12–C14": 1.52, "C12–C18": 1.54, "C11–C22": 1.44, "Ru1–C24": 2.27, "C6–C24": 1.48, "C22–C24": 1.48, "Ru1–C26": 2.17, "Ru1–C28": 2.52, "C26–C28": 1.42, "C28–C30": 1.45, "C30–C32": 1.47, "C32–C35": 1.52, "Ru1–C38": 2.27, "C26–C38": 1.42, "C35–C38": 1.51}, "bader_charge_e": 0.01, "bader_charges_e": {"Ru1": 0.3, "C2": 0.01, "C6": -0.06, "C7": -0.12, "C9": -0.1, "C11": -0.09, "C12": 0.08, "C14": 0.01, "C18": 0.03, "C22": -0.13, "C24": -0.12, "C26": -0.1, "C28": -0.07, "C30": -0.16, "C32": -0.09, "C35": 0.06, "C38": -0.09}, "work_function_eV": {"the_layer_alone": 5.87, "with_it": 4.42}, "wavenumbers_cm-1": "730i 67 72 81 94 106 110 115 124 139 151 159 169 193 204 218 220 244 252 264 303 323 331 352 371 373 377 433 477 499 509 514 540 544 560 575 609 624 668 732 772 798 822 827 838 840 853 877 889 893 909 912 932 941 944 962 963 989 998 1005 1054 1066 1074 1095 1105 1117 1120 1129 1156 1168 1170 1244 1260 1266 1287 1295 1295 1303 1341 1342 1352 1354 1356 1367 1394 1403 1416 1417 1426 1430 1434 1442 1444 1447 1448 1641 2687 2857 2903 2931 2931 2944 2954 2962 2968 2969 3000 3009 3012 3015 3022 3039 3059 3068 3076 3077 3089", "to_the_nearest_spectators_Å": ["H13–O(l) 2.19", "H10–O(l) 2.22", "H31–O(l) 2.22"], "structure_Å": "Ru1 0.00 0.00 0.82; C2 -2.79 2.45 2.23; H3 -3.66 3.11 2.12; H4 -1.94 2.88 1.66; H5 -2.48 2.49 3.29; C6 -3.07 1.03 1.85; C7 -4.40 0.52 1.94; H8 -5.23 1.18 2.22; C9 -4.66 -0.87 1.72; H10 -5.70 -1.21 1.71; C11 -3.62 -1.86 1.89; C12 -4.00 -3.17 2.57; H13 -4.95 -3.51 2.13; C14 -2.99 -4.30 2.42; H15 -3.30 -5.19 2.98; H16 -1.97 -4.03 2.76; H17 -2.97 -4.66 1.36; C18 -4.25 -2.88 4.07; H19 -4.60 -3.79 4.58; H20 -3.32 -2.55 4.56; H21 -5.01 -2.10 4.20; C22 -2.28 -1.36 1.90; H23 -1.52 -2.06 2.26; C24 -1.94 0.07 2.00; H25 -1.46 0.33 2.96; C26 0.65 -0.71 2.77; H27 -0.19 -1.16 3.31; C28 1.54 -1.55 2.07; H29 1.30 -2.61 1.93; C30 2.92 -1.16 1.86; H31 3.68 -1.93 2.05; C32 3.32 0.23 2.09; H33 4.37 0.35 2.38; H34 3.62 0.99 0.87; C35 2.36 1.14 2.85; H36 2.66 1.12 3.91; H37 2.47 2.19 2.53; C38 0.92 0.68 2.78; H39 0.22 1.35 3.29; Ru(s) 0.76 0.28 -1.71; Ru(s) -0.54 -1.94 -1.01; Ru(s) -1.85 0.42 -0.97; Ru(s) 2.72 -0.18 -0.04; Ru(s) 1.32 2.15 -0.03; Ru(s) -4.30 0.62 -0.19; Ru(s) -3.02 -1.81 -0.18; O(l) -6.01 -3.38 0.21; O(l) -7.35 -0.97 0.24; O(l) 4.26 -3.91 1.25"}}, "notes": ["The two faces' tops are bound in unlike ways, so their difference includes a change of path.", "In RPBE the reactant lies above the free molecule at this structure, so barriers and rates from that state mean little there."], "doubts": ["Some of these results are doubtful; see the notes after them."], "notes_on_the_results": {"doubts": ["Ru(cymene)(chd)* has a ring that lies on the surface, and holds its Ru by only one carbon, so it's well on the way to splitting.", "In rev-vdW-DF2 1 of 9 starts of Ru(cymene)(chd)* didn't stay as they were. The lowest of those became Ru(chd)* + cymene*, 0.35 eV above the given state, which may be short-lived.", "On PET-MAD 12 of 56 starts of Ru(cymene)(chd)* broke up, so it may split where it reaches the slab, as most of those starts put it in a ready hole in the layer. Its state is only the lowest that stayed whole.", "Ru(cymene)(chd)* on the clean face has a ring that lies on the slab, and holds its Ru by only one carbon, so it's well on the way to splitting."]}, "run_times": ["a search for a fragment's layers with the learned potential PET-MAD (140 atoms): 4,876 s on 16 vCPUs (AMD EPYC).", "anneals by molecular dynamics, and relaxations with a learned potential, and not DFT (110 atoms): 48 s on one shared H100.", "relaxations with a learned potential, and not DFT (110 atoms): 1 s on one shared H100.", "rev-vdW-DF2 relaxation of a slab in our DFT code, 5 runs (110 atoms): 116 to 343 s each on 16 vCPUs (AMD EPYC, Intel Xeon).", "rev-vdW-DF2 single point on a slab in our DFT code, with a search for lower electronic states, 4 runs (110 to 149 atoms): 81 to 1,346 s each on 16 vCPUs (AMD EPYC, Intel Xeon).", "a search for a fragment's poses with the learned potential PET-MAD (139 atoms): 2,611 s on 16 vCPUs (AMD EPYC).", "a search for a step's saddles with the learned potential PET-MAD, 3 runs (139 to 149 atoms): 1,541 to 3,842 s each on 16 vCPUs (AMD EPYC, Intel Xeon).", "a search for a fragment's poses among spectators with the learned potential PET-MAD (149 atoms): 2,792 s on 16 vCPUs (AMD EPYC).", "rev-vdW-DF2 search for a saddle and its ends in our DFT code, with the learned potential PET-MAD choosing the steps, 3 runs (149 atoms): 1,885 to 3,700 s each on 16 vCPUs (Intel Xeon).", "r²SCAN+rVV10 single point on a slab in our DFT code, with a search for lower electronic states, 2 runs (110 to 149 atoms): 335 to 415 s each on 16 vCPUs (AMD EPYC).", "optB88-vdW single point on a slab in our DFT code, with a search for lower electronic states, 2 runs (110 to 149 atoms): 88 to 96 s each on 16 vCPUs (AMD EPYC).", "RPBE single point on a slab in our DFT code, with a search for lower electronic states, 2 runs (110 to 149 atoms): 61 to 205 s each on 16 vCPUs (AMD EPYC, Intel Xeon).", "rev-vdW-DF2 force constants of an adsorbate by finite differences in our DFT code, 7 runs (149 atoms): 969 to 1,908 s each on 16 vCPUs (AMD EPYC)."]}